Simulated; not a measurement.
{"formula": "CsNa2As", "space_group": "Pmmn", "property": "refractive index and optical absorption", "method": {"name": "r²SCAN+rVV10 by independent particles, moved to HSE06's gap, without excitons, local fields, phonons or spin–orbit coupling", "program": "dft", "known_error": "In our tests on 54 crystals with direct gaps over 1.2 eV, it missed the refractive index measured below the gap by 3% on average, while Abbe numbers were about a quarter too high, and absorption near the edge was often only half the measured."}, "caution": "Some of these results are doubtful; see the notes after them.", "structure": {"origin_choice": 2, "cell": {"a": 5.065, "b": 7.085, "c": 7.379}, "sites": [["Cs", "2a", 0.25, 0.25, 0.0773], ["Na", "4e", 0.25, 0.0365, 0.6053], ["As", "2b", 0.25, 0.75, 0.3114]], "relaxed_in": "r²SCAN+rVV10", "starting_structure": "a calculated one, made by putting other elements into a structure from the Materials Project or the Crystallography Open Database and relaxing it with the learned potential PET-OMat"}, "values": {"refractive_index_at_long_wavelengths": 2.6, "electronic_permittivity": 6.74, "refractive_index_at_589_nm": 3.03, "refractive_index_at_589_nm_by_polarisation": {"along a": 2.91, "along b": 2.85, "along c": 3.31}, "birefringence_at_long_wavelengths": 0.187, "birefringence_at_589_nm": 0.466, "abbe_number": null, "onset_of_direct_absorption_at_1_per_μm_eV": 1.03, "onset_above_band_gap_eV": 0.26, "onset_of_direct_absorption_at_10_per_μm_eV": 2.05, "direct_absorption_at_589_nm_per_μm": 11, "efficiency_of_an_ideal_solar_cell_0.5_μm_thick_by_direct_absorption_percent": 21.4}, "ground_state": {"method": "r²SCAN+rVV10", "program": "dft", "energy_above_hull_meV_per_atom": 4, "magnetic_order": "none"}, "notes_on_the_results": {"notes": ["Every transition is moved up by 0.19 eV, which makes the least direct gap 0.84 eV, as in HSE06. The band gap in HSE06 is 0.77 eV, and without phonons nothing is absorbed between the two.", "The transition across r²SCAN+rVV10's least direct gap, at Γ, is allowed: its Kane energy 2|p|²/m is 1.26 eV, as a mean over polarisations (3.8 along a, 0.00 along b and 0.00 along c).", "Some polarisation reaches 1 per μm at 0.87 eV, and at 1.22 eV all of them do, a spread of 0.35 eV. By axis, it is first reached at 0.87 eV along a, 1.22 eV along b and 1.13 eV along c.", "Up to 8 eV, the mean ε₂, smoothed by 0.1 eV, has peaks of 10 at 3.2 eV and 4.4 at 4.9 eV.", "Light of 589 nm lies above the direct gap, so the index there is the real part of a complex one, which we haven't tested and which can change fast with the wavelength. The mean index rises by 0.4310 from 656 to 486 nm, for an Abbe number of 4.7, which doesn't count, since the crystal absorbs at or near those wavelengths.", "Sunlight (AM1.5G) offers 56.4 mA/cm² above the band gap of 0.77 eV, of which a film 500 nm thick on a mirror, with no reflection at its front, absorbs 47.9 by direct transitions. With only the radiative loss of a perfect absorber with that gap, a film's efficiency would be 21.4%.", "The onsets share the error of HSE06's gap. In our tests on 27 semiconductors to which it gave under 1 eV, HSE06 missed the measured gap by 0.2 eV on average.", "The remaining notes are on the crystal's structure and ground state.", "At its size, the gap in r²SCAN+rVV10 is typically 20 to 40% too narrow, by our tests, and can be under half the real one."]}, "run_times": {"this_property": ["HSE06 single point with band energies (8 atoms, 54 k-points, bands at 9 k-points): 22 s on 16 vCPUs (Intel Xeon).", "r²SCAN+rVV10 single point with independent-particle optics (8 atoms, 128 k-points, 88 bands, k·p interpolation between the k-points): 83 s on 4 vCPUs (Intel Xeon).", "r²SCAN+rVV10 single point with independent-particle optics (8 atoms, 128 k-points, 1 k-point for the optics, 14 empty bands): 33 s on 4 vCPUs (Intel Xeon).", "Together these used 14 vCPU-minutes."]}}